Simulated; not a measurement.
{"material": "amorphous Ca₇₀Zr₂₀La₁₀", "nominal_atomic_percent": {"Ca": 70.0, "La": 10.0, "Zr": 20.0}, "how_its_cells_were_made": "The learned potential PET-MAD-S 1.6 cooled 6 melts of about 100 atoms (starting temperature 1800 to 2300 K) at 20 to 25 K/ps, with its pressure corrected to DFT's, to 45% of their starting temperature, and then to 300 K in a few ps. VASP, in r²SCAN at one k-point, without spin, then relaxed each glass's atoms and volume at 0 K. So fast a quench leaves more disorder than a real glass has, and the composition may really crystallise or unmix.", "caution": "Some of these results are doubtful; see the notes after them.", "cell": "Number 4 of 6. One cell's values scatter about the glass's.", "atoms_in_the_cell": {"Ca": 70, "La": 10, "Zr": 20}, "structure": {"method": "A learned potential's quench, relaxed in r²SCAN by VASP.", "cubic_cell_side_angstrom": 15.697, "positions_angstrom": {"Ca": [[6.52, 7.05, 8.6], [0.31, 2.79, 8.56], [14.13, 15.43, 9.2], [4.92, 1.68, 13.78], [0.19, 4.01, 1.72], [5.88, 5.26, 3.32], [12.19, 5.76, 6.95], [15.23, 6.47, 8.68], [2.46, 11.85, 11.63], [2.41, 0.69, 10.96], [9.62, 3.89, 8.32], [0.93, 9.9, 8.36], [5.69, 8.83, 4.99], [6.78, 1.71, 10.36], [14.7, 8.69, 1.46], [8.89, 10.56, 6.59], [0.01, 12.19, 2.57], [12.65, 2.87, 2.45], [12.7, 12.91, 0.33], [14.72, 12.52, 6.12], [9.05, 13.41, 3.95], [5.03, 14.02, 9.52], [5.95, 13.14, 6.09], [0.04, 10.96, 14.5], [15.33, 0.07, 1.33], [8.41, 13.31, 9.88], [6.48, 3.76, 6.62], [2.32, 6.95, 2.91], [14.17, 11.77, 10.18], [15.15, 4.68, 5.24], [12.55, 0.79, 14.46], [11.5, 13.63, 12.1], [0.2, 0.69, 5.16], [6.3, 0.92, 4.01], [2.65, 10.81, 5.09], [3.98, 0.79, 7.05], [8.86, 0.26, 13.71], [6.23, 14.82, 0.79], [3.28, 1.58, 1.7], [8.74, 9.52, 2.71], [3.59, 4.84, 0.0], [0.99, 2.06, 14.22], [9.9, 0.37, 1.59], [12.53, 9.49, 7.21], [0.14, 6.49, 14.76], [5.94, 13.92, 12.86], [11.35, 13.38, 7.5], [3.01, 14.25, 3.74], [12.13, 10.89, 3.65], [7.14, 2.83, 0.8], [3.37, 8.17, 13.9], [2.69, 13.86, 15.28], [12.37, 1.8, 6.48], [1.83, 13.61, 7.98], [9.48, 3.28, 4.2], [2.93, 6.98, 6.67], [0.04, 8.45, 11.78], [8.84, 6.83, 5.6], [3.74, 4.09, 8.89], [15.22, 14.43, 12.9], [2.96, 3.51, 4.86], [12.14, 6.91, 3.58], [15.33, 8.59, 5.06], [9.09, 12.27, 15.68], [1.7, 4.65, 11.93], [8.56, 0.36, 6.99], [10.67, 1.04, 10.42], [3.54, 7.83, 10.47], [12.62, 14.74, 3.89], [5.79, 11.79, 2.61]], "La": [[5.31, 4.81, 12.08], [2.84, 10.16, 1.3], [8.39, 5.36, 11.22], [12.16, 10.35, 13.13], [9.13, 5.94, 1.45], [5.58, 8.33, 1.21], [5.63, 10.84, 14.46], [11.33, 8.69, 0.1], [6.73, 6.21, 14.61], [4.72, 10.51, 8.37]], "Zr": [[13.74, 3.93, 14.36], [10.74, 10.66, 10.13], [10.63, 3.32, 15.39], [8.36, 3.47, 13.4], [12.81, 6.87, 13.15], [10.05, 6.02, 14.08], [12.67, 8.57, 10.42], [8.44, 10.93, 12.44], [8.38, 8.85, 14.81], [9.95, 8.28, 11.9], [7.95, 9.96, 9.72], [11.65, 5.94, 10.26], [12.39, 5.77, 0.41], [6.81, 8.36, 12.16], [5.63, 10.91, 11.19], [14.12, 2.12, 11.76], [12.84, 3.42, 9.49], [14.21, 5.03, 11.54], [11.48, 3.78, 12.35], [10.0, 7.92, 8.88]]}}, "density": {"method": "The volume that VASP's r²SCAN gave after the learned potential's quench.", "known_error": "Against 31 measured amorphous metals it was 3% high on average, and its root-mean-square error in a change was 9%.", "g_per_cm3": 2.58}, "resistivity": {"method": "Calculated by the Kubo–Greenwood formula, in r²SCAN without spin, by our plane-wave PAW DFT code, at 500 eV on a shifted 3×3×3 mesh. The formula's delta function is broadened to a half-width of 0.1 eV at 1/e of its height. The conductivity is averaged over the axes. The structure is VASP's relaxed one, with no thermal motion, so the temperature enters only by the Fermi function. Spin–orbit coupling, localisation beyond the cell, and a real sample's impurities, voids and surfaces are left out.", "known_error": "It narrowly missed our bar on 93 measured amorphous metals with under 40% of Mn, Fe and Co. It was about 10% low on average, and the root-mean-square error of the logarithm was 26% (32% among films), against 53% for one constant. By a split made afterwards, the 71 that are based on transition metals give 21% against 28%, with 83% of clearly different pairs in the right order, where our bar is 85%. All ten that measure over 300 µΩ cm came out at 0.4 to 0.7 of that. Only one of the 93 held nitrogen, and none was a boride or phosphide of an early transition metal.", "at_300_k_microohm_cm": 129.0, "at_other_broadenings_microohm_cm": {"0.05 eV": 123.0, "0.2 eV": 139.0, "0.4 eV": 162.0}, "notes_on_the_results": {"cautions": ["Among the checked alloys that were calculated at 100 to 200 µΩ cm, one constant did as well as this method (22%), so a small difference from another such alloy may not be real."]}}, "density_of_states": {"method": "Our sums over the same levels, in r²SCAN without spin, by our plane-wave PAW DFT code, each broadened by exp(−x²/s²) with s = 0.15 eV, and counting both spins.", "known_error": "It wasn't checked against measurements. A measured Sommerfeld coefficient is larger than the bare one, by the electrons' coupling to vibrations and spins.", "at_the_fermi_level_per_ev_and_atom": 1.2}, "notes_on_the_results": {"caution": ["Some or all of this alloy's cells have partly unmixed, into domains about as wide as a cell. So the values can depend on the cell's size, and needn't be a uniform glass's."]}, "run_times": ["r²SCAN ground state and Kubo–Greenwood sums in our DFT code (100 atoms): 366 s on 60 vCPUs (Intel Xeon)."]}